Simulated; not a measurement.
{"material": "amorphous SiO₂/largely crystalline HfO₂ with an oxide layer of La", "family": "dipole layers between amorphous silica and largely crystalline hafnia", "design": {"dopant": "La", "codopant": null, "share": 50}, "added_cations_1e14_per_cm2": {"La": 7.26}, "method": "Learned potentials made this structure. NEP89 quenched the two films, and PET-MAD relaxed them, and then, with every mass set to 25 u, melted the middle of the stack at 5000 K, held it at 3200 K for 4.5 ps, cooled it to 1400 K in 9 ps and then to 100 K, and relaxed it. r²SCAN at 500 eV (PAW, Γ point, dipole correction) then relaxed it for up to 12 steps, towards 0.12 eV/Å. Atoms tagged 0 stayed where the potentials put them, and those tagged 2 moved as one body. The undoped stacks' and crystalline oxides' values were calculated beforehand in the DFT code, with the same PAW files. A threshold shift is the vacuum step of a blank, which is the same stack with a layer of HfO₂, less this stack's.", "check_against_measurements": "This method missed its check: for six elements, differences between mean shifts were 0.32 V off, where 0.25 was allowed and predicting no change gives 0.44. That supports a large change's direction, and not its size. The other quantities are unchecked.", "limits": "There is no silicon channel, gate metal or fixed charge, and the layer was put at the interface by hand. The potentials have no explicit long-range electrostatics. PET-MAD's energies favour large dipoles more than r²SCAN's do, so it probably exaggerates differences between layers. The slab's free faces can set its gap. The melt's height is fixed by an assumed volume for each oxide, which the added thickness mostly repeats.", "note": "This is one small glass. Its step scatters from glass to glass by 0.6 to 1.2 V, depending on the layer, so only the mean of many is a prediction. A state's shares are as the DFT code divides it among the atoms, and another division would give other shares.", "zero_of_the_shifts": "The blank only adds HfO₂ to HfO₂, which should shift nothing, yet its vacuum step lies 0.26 ± 0.05 V from that of the stack with no layer, for an unknown cause. So the zero of these shifts is unsure by about that much, and those from the blank were mostly more negative than the measured ones.", "threshold_shift_of_all_cells_V": {"mean": -0.573, "standard_error": 0.06, "cells": 127, "mean_from_the_stack_with_no_layer": -0.309}, "r2SCAN": {"vacuum_step_hafnia_less_silica_eV": -1.38, "slab_gap_eV": 4.151, "highest_filled_state_shares": {"Si": 0.02, "O": 0.95, "Hf": 0.01, "La": 0.02}, "lowest_empty_state_shares": {"Si": 0.0, "O": 0.39, "Hf": 0.59, "La": 0.01}, "threshold_shift_V": -0.146, "largest_force_left_eV_per_angstrom": 0.086, "dopants": {"La": {"effective_coordination_number": 5.18, "oxygen_bond_angstrom": 2.424, "share_of_its_oxygens_on_Si": 0.54, "share_of_its_oxygens_on_Hf": 0.46}}, "Si_O_Si_bridges": 40, "oxygens_on_one_Si": 16, "O_O_bonds": 0}, "structure_from_the_learned_potentials": {"cell_angstrom": [10.5, 10.5, 30.0], "elements": "Si Si O O Si O Si O Si Si O O O O O O Si O O Si O O Si O O O O O Si O O O O Si O O Si Si O O Si O Si Si O O Si Si O O O O O O Si O O O O O O O Si O O Si O Si Si O O Si O O O Hf Hf O Hf Hf O Hf Hf O O O O O O Hf O O O O O O O O O Hf Hf O O O Hf Hf O O O Hf O O O O Hf O Hf O O Hf Hf O Hf Hf Hf Hf O O O O O Hf O Hf O O O O O Hf O O O Hf La La O La O O O O O La O La O La O O O La La O", "tags": "10101111000111100010000110110000000110011110001110101001110001100001000111221222111212212211122122212112111212222121112212112121112222112121112211111111111111111111", "positions_angstrom": [[10.175, 4.942, 11.099], [3.743, 7.962, 6.357], [10.306, 2.328, 16.767], [6.683, 7.696, 8.252], [0.548, 2.455, 15.263], [9.82, 6.364, 10.274], [7.042, 10.087, 12.043], [2.708, 5.62, 9.424], [7.82, 4.75, 7.41], [2.595, 2.684, 7.686], [5.491, 1.182, 6.523], [3.434, 9.81, 13.943], [3.186, 3.057, 12.565], [5.39, 0.172, 15.782], [5.983, 10.169, 10.818], [7.615, 5.301, 8.928], [2.109, 6.927, 8.666], [10.08, 1.79, 8.523], [6.177, 6.739, 10.67], [6.416, 6.373, 9.136], [4.412, 10.348, 8.485], [3.906, 3.559, 8.005], [4.159, 0.345, 6.949], [6.592, 0.188, 13.506], [6.596, 6.256, 13.258], [9.396, 4.462, 7.246], [8.396, 0.459, 11.731], [4.213, 1.511, 10.651], [6.806, 7.455, 6.64], [1.114, 6.364, 7.534], [6.284, 1.548, 9.02], [2.072, 2.208, 9.122], [2.573, 7.153, 5.505], [4.028, 4.717, 9.126], [5.128, 5.672, 8.473], [0.238, 3.705, 10.221], [10.187, 7.85, 9.698], [6.64, 1.864, 7.454], [7.368, 5.939, 6.384], [7.858, 1.01, 15.721], [3.781, 8.24, 13.825], [0.614, 5.414, 12.335], [9.946, 10.355, 11.556], [9.496, 8.738, 6.712], [3.752, 9.564, 6.057], [1.523, 3.654, 7.013], [6.817, 10.358, 15.17], [0.562, 2.19, 9.737], [4.534, 4.137, 10.54], [0.493, 5.216, 5.317], [8.795, 4.505, 11.843], [6.892, 3.44, 7.177], [1.935, 1.572, 15.502], [9.544, 8.254, 8.273], [1.056, 6.641, 5.942], [9.696, 9.059, 10.619], [1.314, 7.903, 9.653], [0.316, 1.076, 10.9], [3.296, 7.754, 7.921], [2.926, 1.389, 6.796], [8.011, 1.134, 7.057], [7.317, 8.489, 12.231], [4.444, 2.868, 11.562], [10.473, 7.84, 5.76], [5.292, 7.533, 6.024], [9.605, 1.288, 7.029], [10.063, 10.273, 6.647], [5.184, 0.605, 9.741], [0.107, 3.94, 6.309], [7.954, 8.522, 6.17], [10.096, 2.412, 5.92], [6.14, 7.321, 12.165], [4.511, 7.541, 15.145], [2.349, 9.062, 16.991], [1.888, 4.066, 22.866], [8.607, 0.564, 24.248], [9.08, 0.779, 17.36], [4.606, 7.57, 22.673], [3.36, 0.567, 24.258], [6.021, 2.316, 23.147], [5.174, 6.284, 17.487], [3.585, 7.37, 16.989], [1.731, 4.213, 20.498], [9.858, 4.069, 22.662], [3.395, 5.388, 20.464], [9.857, 0.567, 22.666], [4.656, 2.32, 24.624], [5.871, 5.892, 20.955], [4.606, 0.57, 22.67], [0.774, 5.817, 23.148], [0.673, 2.266, 20.957], [6.149, 7.893, 19.286], [5.759, 2.294, 21.108], [9.855, 7.568, 22.663], [1.887, 7.568, 22.868], [0.68, 5.877, 21.003], [9.905, 2.319, 24.622], [7.465, 9.318, 24.672], [7.464, 5.812, 24.677], [6.992, 9.79, 19.543], [6.021, 9.317, 23.15], [5.758, 2.649, 12.492], [10.021, 9.828, 16.385], [2.214, 2.317, 24.683], [9.817, 7.48, 20.519], [1.63, 9.104, 18.861], [5.385, 9.392, 21.047], [2.215, 9.317, 24.682], [0.707, 9.288, 20.893], [3.359, 7.567, 24.259], [7.136, 0.566, 22.856], [4.606, 4.074, 22.672], [1.886, 0.567, 22.869], [1.272, 4.007, 18.622], [0.774, 2.316, 23.151], [3.388, 2.746, 20.023], [6.889, 6.046, 18.792], [2.262, 6.089, 16.508], [9.906, 9.313, 24.622], [8.61, 7.563, 24.249], [9.999, 0.538, 20.54], [7.463, 2.314, 24.671], [4.398, 0.823, 20.539], [8.778, 8.203, 16.553], [0.773, 9.316, 23.151], [4.599, 7.443, 20.555], [7.137, 4.067, 22.857], [8.642, 9.26, 20.646], [0.366, 0.35, 18.661], [6.174, 4.209, 18.897], [7.133, 7.564, 22.864], [3.359, 4.066, 24.259], [9.905, 5.814, 24.619], [8.609, 4.064, 24.247], [8.521, 6.212, 19.9], [3.206, 7.81, 19.148], [4.656, 5.817, 24.634], [8.22, 4.62, 14.665], [2.213, 5.817, 24.679], [4.988, 4.031, 20.448], [0.057, 7.76, 18.606], [8.014, 6.391, 17.138], [4.658, 9.319, 24.628], [6.019, 5.814, 23.155], [2.094, 1.892, 18.02], [0.186, 5.386, 17.017], [4.691, 7.931, 12.503], [1.171, 9.461, 14.755], [10.156, 1.968, 14.055], [0.921, 4.044, 15.202], [4.387, 3.945, 15.015], [8.46, 1.054, 19.349], [7.48, 8.844, 15.2], [4.222, 1.607, 14.37], [7.881, 9.54, 17.8], [9.024, 6.38, 13.425], [10.095, 7.216, 15.383], [6.043, 5.382, 15.432], [2.834, 0.151, 19.478], [5.596, 0.592, 19.054], [10.486, 9.768, 12.917], [2.5, 5.041, 13.808], [8.118, 2.768, 13.284], [2.359, 7.464, 13.754]]}, "structure_after_r2SCAN": {"cell_angstrom": [10.5, 10.5, 30.0], "elements": "Si Si O O Si O Si O Si Si O O O O O O Si O O Si O O Si O O O O O Si O O O O Si O O Si Si O O Si O Si Si O O Si Si O O O O O O Si O O O O O O O Si O O Si O Si Si O O Si O O O Hf Hf O Hf Hf O Hf Hf O O O O O O Hf O O O O O O O O O Hf Hf O O O Hf Hf O O O Hf O O O O Hf O Hf O O Hf Hf O Hf Hf Hf Hf O O O O O Hf O Hf O O O O O Hf O O O Hf La La O La O O O O O La O La O La O O O La La O", "tags": "10101111000111100010000110110000000110011110001110101001110001100001000111221222111212212211122122212112111212222121112212112121112222112121112211111111111111111111", "positions_angstrom": [[10.11, 4.95, 11.071], [3.743, 7.962, 6.357], [10.133, 2.524, 16.708], [6.683, 7.696, 8.252], [0.424, 2.629, 15.232], [9.779, 6.386, 10.263], [7.005, 10.122, 12.0], [2.706, 5.616, 9.419], [7.82, 4.75, 7.41], [2.595, 2.684, 7.686], [5.491, 1.182, 6.523], [3.29, 9.91, 13.854], [3.086, 3.121, 12.496], [5.282, 0.307, 15.702], [5.934, 10.17, 10.795], [7.615, 5.301, 8.928], [2.109, 6.927, 8.666], [10.08, 1.79, 8.523], [6.154, 6.761, 10.663], [6.416, 6.373, 9.136], [4.412, 10.348, 8.485], [3.906, 3.559, 8.005], [4.159, 0.345, 6.949], [6.543, 0.254, 13.436], [6.497, 6.329, 13.253], [9.396, 4.462, 7.246], [8.335, 0.506, 11.631], [4.192, 1.545, 10.629], [6.806, 7.455, 6.64], [1.114, 6.364, 7.534], [6.284, 1.548, 9.02], [2.072, 2.208, 9.122], [2.573, 7.153, 5.505], [4.028, 4.717, 9.126], [5.128, 5.672, 8.473], [0.21, 3.728, 10.189], [10.184, 7.864, 9.7], [6.64, 1.864, 7.454], [7.368, 5.939, 6.384], [7.748, 1.139, 15.631], [3.668, 8.347, 13.723], [0.529, 5.428, 12.316], [9.889, 10.408, 11.526], [9.496, 8.738, 6.712], [3.752, 9.564, 6.057], [1.523, 3.654, 7.013], [6.71, 10.476, 15.097], [0.558, 2.21, 9.732], [4.558, 4.156, 10.534], [0.493, 5.216, 5.317], [8.726, 4.504, 11.795], [6.892, 3.44, 7.177], [1.807, 1.754, 15.525], [9.544, 8.254, 8.273], [1.056, 6.641, 5.942], [9.712, 9.09, 10.606], [1.312, 7.895, 9.657], [0.309, 1.103, 10.898], [3.296, 7.754, 7.921], [2.926, 1.389, 6.796], [8.011, 1.134, 7.057], [7.288, 8.53, 12.209], [4.38, 2.899, 11.548], [10.473, 7.84, 5.76], [5.292, 7.533, 6.024], [9.605, 1.288, 7.029], [10.063, 10.273, 6.647], [5.161, 0.626, 9.732], [0.107, 3.94, 6.309], [7.954, 8.522, 6.17], [10.096, 2.412, 5.92], [6.083, 7.39, 12.138], [4.36, 7.684, 15.077], [2.238, 9.273, 16.953], [1.69, 4.321, 22.832], [8.41, 0.82, 24.214], [8.936, 0.953, 17.306], [4.408, 7.825, 22.638], [3.163, 0.822, 24.223], [5.824, 2.571, 23.113], [5.091, 6.516, 17.436], [3.487, 7.584, 16.952], [1.575, 4.464, 20.48], [9.66, 4.324, 22.628], [3.235, 5.645, 20.42], [9.659, 0.822, 22.632], [4.459, 2.575, 24.59], [5.699, 6.126, 20.926], [4.409, 0.825, 22.636], [0.576, 6.072, 23.114], [0.505, 2.511, 20.928], [5.99, 8.116, 19.259], [5.591, 2.541, 21.074], [9.658, 7.823, 22.629], [1.689, 7.824, 22.834], [0.517, 6.129, 20.977], [9.707, 2.574, 24.588], [7.267, 9.573, 24.638], [7.266, 6.068, 24.643], [6.85, 10.006, 19.502], [5.824, 9.572, 23.116], [5.644, 2.688, 12.537], [9.891, 9.989, 16.363], [2.016, 2.572, 24.649], [9.672, 7.726, 20.481], [1.492, 9.332, 18.8], [5.236, 9.644, 21.016], [2.017, 9.572, 24.648], [0.562, 9.54, 20.857], [3.161, 7.822, 24.225], [6.938, 0.822, 22.822], [4.409, 4.329, 22.638], [1.689, 0.822, 22.835], [1.064, 4.247, 18.624], [0.576, 2.571, 23.117], [3.227, 2.996, 19.977], [6.754, 6.271, 18.78], [2.131, 6.334, 16.518], [9.708, 9.568, 24.588], [8.413, 7.818, 24.215], [9.839, 0.776, 20.496], [7.266, 2.569, 24.637], [4.254, 1.058, 20.483], [8.661, 8.374, 16.538], [0.575, 9.571, 23.117], [4.436, 7.679, 20.519], [6.939, 4.322, 22.823], [8.496, 9.51, 20.615], [0.206, 0.57, 18.616], [6.019, 4.44, 18.86], [6.936, 7.82, 22.83], [3.161, 4.322, 24.224], [9.708, 6.069, 24.585], [8.412, 4.319, 24.213], [8.344, 6.475, 19.946], [3.064, 8.051, 19.109], [4.458, 6.072, 24.6], [8.112, 4.682, 14.667], [2.016, 6.072, 24.644], [4.829, 4.271, 20.406], [-0.094, 7.979, 18.562], [7.964, 6.533, 17.167], [4.46, 9.574, 24.594], [5.822, 6.069, 23.121], [1.908, 2.141, 18.01], [0.015, 5.564, 16.964], [4.638, 8.037, 12.438], [1.044, 9.488, 14.735], [10.082, 2.123, 13.996], [0.813, 4.218, 15.17], [4.269, 4.084, 14.975], [8.304, 1.266, 19.287], [7.343, 8.961, 15.194], [4.042, 1.7, 14.353], [7.738, 9.713, 17.765], [8.945, 6.386, 13.401], [9.962, 7.386, 15.33], [5.944, 5.486, 15.429], [2.677, 0.394, 19.441], [5.458, 0.818, 19.015], [10.331, 9.871, 12.94], [2.432, 5.15, 13.758], [8.002, 2.799, 13.268], [2.262, 7.55, 13.608]]}, "run_times": ["melt and quench of 2 cells with the learned potential PET-MAD, 64 runs (164 atoms): 2,375 to 5,383 s each on 4 vCPUs (AMD EPYC, Intel Xeon).", "r²SCAN relaxation, 128 runs (164 atoms): 133 to 978 s each on 16 vCPUs (AMD EPYC, Intel Xeon).", "HSE06 single point, 4 runs (164 atoms): 462 to 799 s each on 16 vCPUs (AMD EPYC, Intel Xeon)."]}